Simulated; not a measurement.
{"formula": "Y6SiSe5", "space_group": "C2/m", "property": "plasma frequency and Fermi velocity", "method": {"name": "r²SCAN", "program": "The DFT code and BoltzTraP2 26.3.1", "known_error": "In our tests on 28 metals, its plasma frequencies missed the measured ones by 13% in the median and were mostly too high, most of all in the magnets Fe and FeSn, at 1.7 and 2.6 times the measured."}, "notes": ["BoltzTraP2 interpolated the bands from 4578 irreducible k-points. The sums over the Fermi surface are at 300 K, without spin–orbit coupling. The plasma frequency is Drude's, unscreened. All electrons are taken to have one mean free path λ, which isn't calculated. Correlations that make electrons heavier are left out."], "structure": {"cell": {"a": 7.096, "b": 12.279, "c": 7.084, "beta": 109.44}, "sites": [["Y", "4i", 0.2382, 0, 0.7591], ["Y", "8j", 0.2393, 0.1596, 0.2406], ["Si", "2a", 0, 0, 0], ["Se", "2d", 0, 0.5, 0.5], ["Se", "4g", 0, 0.3339, 0], ["Se", "4h", 0, 0.1705, 0.5]], "relaxed_in": "r²SCAN", "starting_structure": "a calculated one from the Alexandria database"}, "values": {"plasma_frequency_eV": 4.09, "rms_fermi_velocity_1e5_m_per_s": 6.32, "resistivity_times_mean_free_path_1e-16_ohm_m2": 19.5, "lowest_plasma_frequency_eV": 3.85, "highest_plasma_frequency_eV": 4.27, "resistivity_times_mean_free_path_along_best_axis_1e-16_ohm_m2": 18.2, "resistivity_times_mean_free_path_along_worst_axis_1e-16_ohm_m2": 21.8}, "ground_state": {"method": "r²SCAN", "program": "dft", "energy_above_hull_meV_per_atom": 0, "magnetic_order": "none"}, "notes_on_the_results": {"notes": ["The plasma frequency is 4.27 eV along [101], 4.12 along b and 3.85 along [10−1], with a root mean square of 4.09. On their own k-mesh, these sums have 0.39 states per eV and atom at the Fermi level.", "The resistivity times λ is 18.2 × 10⁻¹⁶ Ω m² at 6° from [101], 18.8 along b and 21.8 at 6° from [10−1], with a harmonic mean of 19.5."]}, "run_times": {"this_property": ["r²SCAN single point with band energies, 11 runs (12 atoms, 180 k-points): from 8 s (bands at 88 k-points) to 64 s (bands at 1,526 k-points) on 16 vCPUs (AMD EPYC), summing to 6.6 min.", "BoltzTraP2, band interpolation and Boltzmann transport, 4 runs (12 atoms): from 5 s (5 bands, 88 irreducible k-points) to 12 s (6 bands, 1,568 irreducible k-points) on 4 vCPUs (AMD EPYC), summing to 29 s.", "BoltzTraP2, band interpolation and Boltzmann transport (12 atoms, 6 bands, 4,578 irreducible k-points): 49 s on 32 vCPUs (AMD EPYC).", "Together these used 2.2 vCPU-hours."]}}